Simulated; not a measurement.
{"material": "amorphous Al₀.₇Ge₀.₃O₁.₆₅ on 4H-SiC", "family": "amorphous insulators on GaN and silicon carbide", "design": {"channel": "4H-SiC", "host": "Al", "guest": "Ge", "share": 0.3, "nitrogen": 0}, "what": "one periodic stack of amorphous Al₀.₇Ge₀.₃O₁.₆₅ and 4H-SiC(0001), with two interfaces", "formula": "Al30C120Ge13H24O83Si120", "method": "Quenched from the melt with the learned potential PET-MAD, and partly relaxed in r²SCAN with the channel's inner planes held. The barriers use this stack's line-up, HSE06 edges for the channel, and dielectric-dependent PBE0 edges for the vibrating glass. The channel is two mirrored halves, whose backs are capped with hydrogen and face each other across a gap.", "check_against_measurements": {"summary": "Barriers for holes were compared with 18 photoemission values from three groups, mostly of simple oxides on GaN. A change of insulator within one group's values was 0.63 eV off, against 1.03 eV for predicting no change, but among the metal oxides alone it was hardly better than predicting no change. Barriers for electrons failed the same check (1.6 eV off, no better than no change), and oxynitrides, the interface's own dipole and the other properties are unchecked.", "properties": {"barrier for holes": {"bar": "missed, with an error in a change of 0.63 eV, where 0.5 was allowed and predicting no change gives 1.03", "least_change_taken_as_resolved": "0.65 eV"}}, "failed": {"barrier for electrons": "an error in a change of 1.63 eV, against a bar of 0.50 and 1.60 for predicting no change"}}, "known_limit": "Against 12 measured cases on GaN and SiC, ten of this method's conduction edges were within about 0.8 eV, as often high as low. MgO's was about 3 eV too low, and that of an oxide of Al and Ti 1.5 eV too high. So a change in the barrier for electrons between insulators was no better than predicting none.", "caveats": ["By our own rule, a cell is partly crystallised if its cations' strongest Bragg peak is over half a perfect crystal's. Glassy ones have 0.15 to 0.4 of it, and some lie between.", "The hybrid's gaps of these glasses can miss those of real films by about 2 eV either way. Silica's is 9.9 eV against a measured 8.9 (Afanas'ev and Stesmans, 2000), and MgO's barriers on GaN are 2.3 eV for holes and 0.1 for electrons, against a measured 1.2 and 2.8 (Supardan and colleagues, 2019)."], "against_photoemission": "This very pair wasn't compared. In the check's Al₂O₃ on 4H-SiC, the insulator's conduction edge over the channel's valence edge is 0.82 eV below one group's measured value, and the barrier for holes is 0.71 eV above one group's measured value. This design may miss by another amount.", "quench_ps": 14.4, "partly_crystallised": false, "strongest_bragg_peak_of_the_cations": 0.225, "barriers_ev": {"electrons": 0.38, "holes": 3.138}, "r2scan_gap_at_one_k_point_ev": 1.958, "largest_force_left_ev_angstrom": 0.131, "structure_from_learned_potential": {"lattice_angstrom": [[9.228, 5.328, 0.0], [-9.228, 5.328, 0.0], [0.0, 0.0, 45.261]], "sites_fractional": [["Si", 0.0029, 0.5056, 0.6048], ["Si", 0.1668, 0.8332, 0.608], ["Si", 0.002, 0.0077, 0.6047], ["Si", 0.1663, 0.3375, 0.6045], ["Si", 0.3307, 0.6664, 0.6064], ["Si", 0.3276, 0.1628, 0.6048], ["Si", 0.5019, 0.5071, 0.6068], ["Si", 0.6657, 0.8399, 0.6051], ["Si", 0.5044, 0.0038, 0.6069], ["Si", 0.6692, 0.338, 0.6078], ["Si", 0.835, 0.6795, 0.6078], ["Si", 0.8357, 0.1743, 0.6038], ["C", 0.1673, 0.67, 0.5914], ["C", 0.3356, 0.9986, 0.5925], ["C", 0.1659, 0.1715, 0.5906], ["C", 0.3342, 0.5022, 0.5917], ["C", 0.4984, 0.8353, 0.5924], ["C", 0.5005, 0.3356, 0.5939], ["C", 0.6678, 0.673, 0.592], ["C", 0.8335, 0.0053, 0.591], ["C", 0.6675, 0.1716, 0.592], ["C", 0.8338, 0.5076, 0.5936], ["C", 0.0035, 0.84, 0.5926], ["C", 0.0007, 0.3382, 0.5904], ["Si", 0.1668, 0.6675, 0.5501], ["Si", 0.3336, 0.9988, 0.5505], ["Si", 0.1663, 0.1674, 0.5494], ["Si", 0.3336, 0.5004, 0.5501], ["Si", 0.4993, 0.8334, 0.5503], ["Si", 0.5004, 0.3339, 0.5509], ["Si", 0.667, 0.6678, 0.5503], ["Si", 0.8333, 0.0007, 0.5496], ["Si", 0.6663, 0.1676, 0.5501], ["Si", 0.8331, 0.5017, 0.5508], ["Si", 0.0008, 0.8342, 0.5505], ["Si", 0.0001, 0.3341, 0.5493], ["C", 0.1667, 0.5, 0.5361], ["C", 0.3333, 0.8333, 0.5361], ["C", 0.1667, 1.0, 0.5361], ["C", 0.3333, 0.3333, 0.5361], ["C", 0.5, 0.6667, 0.5361], ["C", 0.5, 0.1667, 0.5361], ["C", 0.6667, 0.5, 0.5361], ["C", 0.8333, 0.8333, 0.5361], ["C", 0.6667, 1.0, 0.5361], ["C", 0.8333, 0.3333, 0.5361], ["C", 0.0, 0.6667, 0.5361], ["C", 0.0, 0.1667, 0.5361], ["Si", 0.1667, 0.5, 0.4942], ["Si", 0.3333, 0.8333, 0.4942], ["Si", 0.1667, 1.0, 0.4942], ["Si", 0.3333, 0.3333, 0.4942], ["Si", 0.5, 0.6667, 0.4942], ["Si", 0.5, 0.1667, 0.4942], ["Si", 0.6667, 0.5, 0.4942], ["Si", 0.8333, 0.8333, 0.4942], ["Si", 0.6667, 1.0, 0.4942], ["Si", 0.8333, 0.3333, 0.4942], ["Si", 0.0, 0.6667, 0.4942], ["Si", 0.0, 0.1667, 0.4942], ["C", 0.1667, 0.6667, 0.4803], ["C", 0.3333, 0.0, 0.4803], ["C", 0.1667, 0.1667, 0.4803], ["C", 0.3333, 0.5, 0.4803], ["C", 0.5, 0.8333, 0.4803], ["C", 0.5, 0.3333, 0.4803], ["C", 0.6667, 0.6667, 0.4803], ["C", 0.8333, 0.0, 0.4803], ["C", 0.6667, 0.1667, 0.4803], ["C", 0.8333, 0.5, 0.4803], ["C", 0.0, 0.8333, 0.4803], ["C", 0.0, 0.3333, 0.4803], ["Si", 0.1667, 0.6667, 0.4386], ["Si", 0.3333, 0.0, 0.4386], ["Si", 0.1667, 0.1667, 0.4386], ["Si", 0.3333, 0.5, 0.4386], ["Si", 0.5, 0.8333, 0.4386], ["Si", 0.5, 0.3333, 0.4386], ["Si", 0.6667, 0.6667, 0.4386], ["Si", 0.8333, 0.0, 0.4386], ["Si", 0.6667, 0.1667, 0.4386], ["Si", 0.8333, 0.5, 0.4386], ["Si", 0.0, 0.8333, 0.4386], ["Si", 0.0, 0.3333, 0.4386], ["C", 1.0, 0.5, 0.4248], ["C", 0.1667, 0.8333, 0.4248], ["C", 0.0, 0.0, 0.4248], ["C", 0.1667, 0.3333, 0.4248], ["C", 0.3333, 0.6667, 0.4248], ["C", 0.3333, 0.1667, 0.4248], ["C", 0.5, 0.5, 0.4248], ["C", 0.6667, 0.8333, 0.4248], ["C", 0.5, 1.0, 0.4248], ["C", 0.6667, 0.3333, 0.4248], ["C", 0.8333, 0.6667, 0.4248], ["C", 0.8333, 0.1667, 0.4248], ["Si", 1.0, 0.5, 0.383], ["Si", 0.1667, 0.8333, 0.383], ["Si", 0.0, 0.0, 0.383], ["Si", 0.1667, 0.3333, 0.383], ["Si", 0.3333, 0.6667, 0.383], ["Si", 0.3333, 0.1667, 0.383], ["Si", 0.5, 0.5, 0.383], ["Si", 0.6667, 0.8333, 0.383], ["Si", 0.5, 1.0, 0.383], ["Si", 0.6667, 0.3333, 0.383], ["Si", 0.8333, 0.6667, 0.383], ["Si", 0.8333, 0.1667, 0.383], ["C", 0.1667, 0.6667, 0.369], ["C", 0.3333, 0.0, 0.369], ["C", 0.1667, 0.1667, 0.369], ["C", 0.3333, 0.5, 0.369], ["C", 0.5, 0.8333, 0.369], ["C", 0.5, 0.3333, 0.369], ["C", 0.6667, 0.6667, 0.369], ["C", 0.8333, 0.0, 0.369], ["C", 0.6667, 0.1667, 0.369], ["C", 0.8333, 0.5, 0.369], ["C", 0.0, 0.8333, 0.369], ["C", 0.0, 0.3333, 0.369], ["H", 0.1667, 0.6667, 0.3454], ["H", 0.3333, 0.0, 0.3454], ["H", 0.1667, 0.1667, 0.3454], ["H", 0.3333, 0.5, 0.3454], ["H", 0.5, 0.8333, 0.3454], ["H", 0.5, 0.3333, 0.3454], ["H", 0.6667, 0.6667, 0.3454], ["H", 0.8333, 0.0, 0.3454], ["H", 0.6667, 0.1667, 0.3454], ["H", 0.8333, 0.5, 0.3454], ["H", 0.0, 0.8333, 0.3454], ["H", 0.0, 0.3333, 0.3454], ["Si", 0.9994, 0.5004, 0.0004], ["Si", 0.1577, 0.8272, 0.9992], ["Si", 0.9984, 0.001, 0.9987], ["Si", 0.1693, 0.3398, 0.0005], ["Si", 0.3326, 0.6693, 0.0004], ["Si", 0.3343, 0.1673, 0.9984], ["Si", 0.501, 0.5015, 0.0024], ["Si", 0.6665, 0.8369, 0.0015], ["Si", 0.4982, 0.001, 0.9991], ["Si", 0.6661, 0.3328, 0.999], ["Si", 0.8286, 0.6675, 0.0005], ["Si", 0.8344, 0.166, 0.9994], ["C", 0.1647, 0.6652, 0.0142], ["C", 0.3282, 0.997, 0.0129], ["C", 0.1669, 0.1692, 0.0121], ["C", 0.3345, 0.5023, 0.0149], ["C", 0.4993, 0.8355, 0.0138], ["C", 0.5007, 0.3339, 0.014], ["C", 0.6661, 0.6691, 0.0147], ["C", 0.8335, 0.0021, 0.0142], ["C", 0.6683, 0.1674, 0.0134], ["C", 0.8329, 0.5016, 0.0131], ["C", 0.9957, 0.834, 0.0138], ["C", 0.9992, 0.334, 0.0134], ["Si", 0.1663, 0.6665, 0.0557], ["Si", 0.3321, 0.9993, 0.0548], ["Si", 0.167, 0.1669, 0.0548], ["Si", 0.3333, 0.5001, 0.0561], ["Si", 0.4998, 0.8341, 0.0556], ["Si", 0.5, 0.3328, 0.0555], ["Si", 0.667, 0.6673, 0.0563], ["Si", 0.8334, 0.0007, 0.0557], ["Si", 0.667, 0.1667, 0.0552], ["Si", 0.8333, 0.5002, 0.0554], ["Si", 0.9994, 0.8338, 0.0554], ["Si", 0.9996, 0.3334, 0.0556], ["C", 0.1667, 0.5, 0.0694], ["C", 0.3333, 0.8333, 0.0694], ["C", 0.1667, 1.0, 0.0694], ["C", 0.3333, 0.3333, 0.0694], ["C", 0.5, 0.6667, 0.0694], ["C", 0.5, 0.1667, 0.0694], ["C", 0.6667, 0.5, 0.0694], ["C", 0.8333, 0.8333, 0.0694], ["C", 0.6667, 1.0, 0.0694], ["C", 0.8333, 0.3333, 0.0694], ["C", 0.0, 0.6667, 0.0694], ["C", 0.0, 0.1667, 0.0694], ["Si", 0.1667, 0.5, 0.1113], ["Si", 0.3333, 0.8333, 0.1113], ["Si", 0.1667, 1.0, 0.1113], ["Si", 0.3333, 0.3333, 0.1113], ["Si", 0.5, 0.6667, 0.1113], ["Si", 0.5, 0.1667, 0.1113], ["Si", 0.6667, 0.5, 0.1113], ["Si", 0.8333, 0.8333, 0.1113], ["Si", 0.6667, 1.0, 0.1113], ["Si", 0.8333, 0.3333, 0.1113], ["Si", 0.0, 0.6667, 0.1113], ["Si", 0.0, 0.1667, 0.1113], ["C", 0.1667, 0.6667, 0.1252], ["C", 0.3333, 0.0, 0.1252], ["C", 0.1667, 0.1667, 0.1252], ["C", 0.3333, 0.5, 0.1252], ["C", 0.5, 0.8333, 0.1252], ["C", 0.5, 0.3333, 0.1252], ["C", 0.6667, 0.6667, 0.1252], ["C", 0.8333, 0.0, 0.1252], ["C", 0.6667, 0.1667, 0.1252], ["C", 0.8333, 0.5, 0.1252], ["C", 0.0, 0.8333, 0.1252], ["C", 0.0, 0.3333, 0.1252], ["Si", 0.1667, 0.6667, 0.1669], ["Si", 0.3333, 0.0, 0.1669], ["Si", 0.1667, 0.1667, 0.1669], ["Si", 0.3333, 0.5, 0.1669], ["Si", 0.5, 0.8333, 0.1669], ["Si", 0.5, 0.3333, 0.1669], ["Si", 0.6667, 0.6667, 0.1669], ["Si", 0.8333, 0.0, 0.1669], ["Si", 0.6667, 0.1667, 0.1669], ["Si", 0.8333, 0.5, 0.1669], ["Si", 0.0, 0.8333, 0.1669], ["Si", 0.0, 0.3333, 0.1669], ["C", 1.0, 0.5, 0.1807], ["C", 0.1667, 0.8333, 0.1807], ["C", 0.0, 0.0, 0.1807], ["C", 0.1667, 0.3333, 0.1807], ["C", 0.3333, 0.6667, 0.1807], ["C", 0.3333, 0.1667, 0.1807], ["C", 0.5, 0.5, 0.1807], ["C", 0.6667, 0.8333, 0.1807], ["C", 0.5, 1.0, 0.1807], ["C", 0.6667, 0.3333, 0.1807], ["C", 0.8333, 0.6667, 0.1807], ["C", 0.8333, 0.1667, 0.1807], ["Si", 1.0, 0.5, 0.2225], ["Si", 0.1667, 0.8333, 0.2225], ["Si", 0.0, 0.0, 0.2225], ["Si", 0.1667, 0.3333, 0.2225], ["Si", 0.3333, 0.6667, 0.2225], ["Si", 0.3333, 0.1667, 0.2225], ["Si", 0.5, 0.5, 0.2225], ["Si", 0.6667, 0.8333, 0.2225], ["Si", 0.5, 1.0, 0.2225], ["Si", 0.6667, 0.3333, 0.2225], ["Si", 0.8333, 0.6667, 0.2225], ["Si", 0.8333, 0.1667, 0.2225], ["C", 0.1667, 0.6667, 0.2365], ["C", 0.3333, 0.0, 0.2365], ["C", 0.1667, 0.1667, 0.2365], ["C", 0.3333, 0.5, 0.2365], ["C", 0.5, 0.8333, 0.2365], ["C", 0.5, 0.3333, 0.2365], ["C", 0.6667, 0.6667, 0.2365], ["C", 0.8333, 0.0, 0.2365], ["C", 0.6667, 0.1667, 0.2365], ["C", 0.8333, 0.5, 0.2365], ["C", 0.0, 0.8333, 0.2365], ["C", 0.0, 0.3333, 0.2365], ["H", 0.1667, 0.6667, 0.2601], ["H", 0.3333, 0.0, 0.2601], ["H", 0.1667, 0.1667, 0.2601], ["H", 0.3333, 0.5, 0.2601], ["H", 0.5, 0.8333, 0.2601], ["H", 0.5, 0.3333, 0.2601], ["H", 0.6667, 0.6667, 0.2601], ["H", 0.8333, 0.0, 0.2601], ["H", 0.6667, 0.1667, 0.2601], ["H", 0.8333, 0.5, 0.2601], ["H", 0.0, 0.8333, 0.2601], ["H", 0.0, 0.3333, 0.2601], ["O", 0.7031, 0.241, 0.8623], ["Ge", 0.5279, 0.9464, 0.7823], ["O", 0.649, 0.6647, 0.8101], ["O", 0.4804, 0.6184, 0.9204], ["O", 0.8857, 0.5204, 0.8001], ["Al", 0.367, 0.9519, 0.8948], ["O", 0.7839, 0.813, 0.9195], ["Al", 0.9681, 0.6466, 0.9472], ["O", 0.2444, 0.9805, 0.6947], ["O", 0.6259, 0.7369, 0.8702], ["Al", 0.8627, 0.3668, 0.6639], ["O", 0.7904, 0.2367, 0.8069], ["O", 0.9869, 0.4914, 0.9623], ["O", 0.1404, 0.1744, 0.6883], ["Al", 0.6282, 0.8, 0.8293], ["Al", 0.2809, 0.1376, 0.6752], ["Al", 0.0517, 0.6161, 0.8269], ["O", 0.9834, 0.9973, 0.9632], ["O", 0.0074, 0.3514, 0.6853], ["Al", 0.9825, 0.1644, 0.7537], ["O", 0.5731, 0.5263, 0.7674], ["O", 0.3019, 0.5302, 0.8737], ["Ge", 0.7352, 0.9126, 0.717], ["Ge", 0.737, 0.709, 0.774], ["O", 0.6032, 0.3707, 0.8291], ["O", 0.1479, 0.335, 0.641], ["Al", 0.8473, 0.1166, 0.8215], ["Ge", 0.5166, 0.379, 0.742], ["Al", 0.3474, 0.5228, 0.9487], ["O", 0.679, 0.8654, 0.6418], ["Ge", 0.6652, 0.0243, 0.6674], ["O", 0.3558, 0.1753, 0.9631], ["Ge", 0.5393, 0.229, 0.8743], ["O", 0.4506, 0.2961, 0.6782], ["Al", 0.2199, 0.3246, 0.7128], ["O", 0.3153, 0.649, 0.6417], ["O", 0.6068, 0.2963, 0.7256], ["O", 0.6911, 0.3389, 0.6442], ["O", 0.0096, 0.4949, 0.641], ["O", 0.8361, 0.7138, 0.6433], ["O", 0.7029, 0.1976, 0.6889], ["O", 0.8183, 0.6122, 0.7467], ["O", 0.0114, 0.7718, 0.7071], ["O", 0.843, 0.1883, 0.6413], ["O", 0.4385, 0.7301, 0.8342], ["O", 0.1587, 0.767, 0.803], ["Ge", 0.9055, 0.5244, 0.7621], ["Ge", 0.0512, 0.7917, 0.8867], ["Al", 0.9949, 0.338, 0.943], ["O", 0.6327, 0.4013, 0.8924], ["O", 0.4213, 0.0019, 0.8048], ["O", 0.2414, 0.9377, 0.7541], ["Ge", 0.8035, 0.8849, 0.8815], ["O", 0.8206, 0.4835, 0.6887], ["Al", 0.7045, 0.1941, 0.7316], ["O", 0.4632, 0.2772, 0.7782], ["O", 0.1156, 0.7863, 0.9648], ["O", 0.9384, 0.6246, 0.9079], ["O", 0.7946, 0.9542, 0.8452], ["O", 0.5837, 0.9047, 0.6988], ["O", 0.3326, 0.6622, 0.9648], ["O", 0.6576, 0.3219, 0.9632], ["Al", 0.1829, 0.5113, 0.664], ["Al", 0.6506, 0.6777, 0.9431], ["O", 0.1528, 0.6212, 0.6929], ["O", 0.205, 0.0416, 0.8055], ["Al", 0.8127, 0.6369, 0.7056], ["O", 0.1955, 0.8905, 0.9094], ["O", 0.8974, 0.502, 0.8526], ["O", 0.1373, 0.7757, 0.8544], ["O", 0.8606, 0.1669, 0.9621], ["Al", 0.5049, 0.1687, 0.9478], ["O", 0.8374, 0.048, 0.9037], ["Ge", 0.4522, 0.6897, 0.8858], ["O", 0.1557, 0.8132, 0.6436], ["Ge", 0.7625, 0.3563, 0.8276], ["O", 0.8114, 0.0933, 0.7362], ["O", 0.6056, 0.5229, 0.7062], ["O", 0.3599, 0.4294, 0.8189], ["Ge", 0.3035, 0.5424, 0.8338], ["O", 0.3954, 0.782, 0.768], ["O", 0.0847, 0.2961, 0.9148], ["Al", 0.4697, 0.4758, 0.678], ["O", 0.9865, 0.0183, 0.6413], ["O", 0.1392, 0.5165, 0.8224], ["O", 0.8721, 0.37, 0.741], ["O", 0.7922, 0.798, 0.6968], ["O", 0.0557, 0.0411, 0.747], ["O", 0.8108, 0.6524, 0.963], ["Al", 0.3595, 0.0893, 0.7792], ["O", 0.6803, 0.8388, 0.9648], ["Al", 0.2566, 0.928, 0.8274], ["Al", 0.0512, 0.4669, 0.7196], ["O", 0.4399, 0.8403, 0.8943], ["O", 0.3091, 0.4752, 0.6892], ["O", 0.5031, 0.0164, 0.9637], ["O", 0.176, 0.376, 0.9642], ["O", 0.0896, 0.6081, 0.7504], ["O", 0.102, 0.3394, 0.7379], ["O", 0.378, 0.0569, 0.8608], ["O", 0.5262, 0.0113, 0.6435], ["Al", 0.8313, 0.8645, 0.6594], ["O", 0.284, 0.123, 0.6383], ["O", 0.9561, 0.8695, 0.8723], ["O", 0.9617, 0.2334, 0.8516], ["O", 0.505, 0.5237, 0.9657], ["O", 0.9125, 0.816, 0.7881], ["O", 0.5129, 0.5272, 0.6421], ["Al", 0.0069, 0.1839, 0.6638], ["O", 0.9704, 0.1196, 0.7923], ["O", 0.5668, 0.0832, 0.7569], ["O", 0.4916, 0.1265, 0.9098], ["O", 0.6653, 0.9476, 0.803], ["O", 0.6938, 0.8131, 0.7503], ["O", 0.8811, 0.3402, 0.9095], ["Al", 0.8385, 0.9835, 0.9426], ["Al", 0.5168, 0.4418, 0.8047], ["Al", 0.1258, 0.9433, 0.7259], ["O", 0.8405, 0.036, 0.6818], ["Al", 0.816, 0.4396, 0.8884], ["O", 0.338, 0.2908, 0.7314], ["Al", 0.2276, 0.7699, 0.7678], ["Al", 0.0395, 0.9966, 0.7876], ["Ge", 0.9476, 0.2347, 0.8886], ["Al", 0.6299, 0.334, 0.6856], ["Al", 0.1484, 0.7834, 0.6813]]}, "structure_after_r2scan": {"lattice_angstrom": [[9.228, 5.328, 0.0], [-9.228, 5.328, 0.0], [0.0, 0.0, 45.261]], "sites_fractional": [["Si", 0.003, 0.503, 0.6046], ["Si", 0.1671, 0.8309, 0.6075], ["Si", 0.0023, 0.0049, 0.6042], ["Si", 0.1664, 0.3347, 0.6041], ["Si", 0.3309, 0.6637, 0.6062], ["Si", 0.328, 0.1608, 0.6045], ["Si", 0.5021, 0.5041, 0.6066], ["Si", 0.6658, 0.8372, 0.6049], ["Si", 0.5045, 0.0014, 0.6067], ["Si", 0.6693, 0.335, 0.6075], ["Si", 0.8352, 0.6763, 0.6074], ["Si", 0.8359, 0.1713, 0.6036], ["C", 0.1674, 0.6678, 0.5914], ["C", 0.3359, 0.997, 0.5924], ["C", 0.1663, 0.1693, 0.5904], ["C", 0.3347, 0.4999, 0.5916], ["C", 0.4985, 0.8331, 0.5925], ["C", 0.5006, 0.3332, 0.5939], ["C", 0.6676, 0.6705, 0.592], ["C", 0.8336, 0.0029, 0.5909], ["C", 0.6679, 0.1693, 0.592], ["C", 0.8339, 0.505, 0.5936], ["C", 0.0037, 0.8375, 0.5924], ["C", 0.0006, 0.3358, 0.5903], ["Si", 0.1668, 0.6671, 0.55], ["Si", 0.3339, 0.9985, 0.5504], ["Si", 0.1663, 0.1671, 0.5493], ["Si", 0.3336, 0.4999, 0.5501], ["Si", 0.4991, 0.8329, 0.5503], ["Si", 0.5004, 0.3333, 0.5508], ["Si", 0.6668, 0.6674, 0.5502], ["Si", 0.8332, 0.0004, 0.5495], ["Si", 0.6664, 0.1671, 0.55], ["Si", 0.8332, 0.5013, 0.5507], ["Si", 0.0009, 0.8338, 0.5504], ["Si", 0.0001, 0.3337, 0.5492], ["C", 0.1667, 0.5, 0.5361], ["C", 0.3333, 0.8333, 0.5361], ["C", 0.1667, 1.0, 0.5361], ["C", 0.3333, 0.3333, 0.5361], ["C", 0.5, 0.6667, 0.5361], ["C", 0.5, 0.1667, 0.5361], ["C", 0.6667, 0.5, 0.5361], ["C", 0.8333, 0.8333, 0.5361], ["C", 0.6667, 1.0, 0.5361], ["C", 0.8333, 0.3333, 0.5361], ["C", 0.0, 0.6667, 0.5361], ["C", 0.0, 0.1667, 0.5361], ["Si", 0.1667, 0.5, 0.4942], ["Si", 0.3333, 0.8333, 0.4942], ["Si", 0.1667, 1.0, 0.4942], ["Si", 0.3333, 0.3333, 0.4942], ["Si", 0.5, 0.6667, 0.4942], ["Si", 0.5, 0.1667, 0.4942], ["Si", 0.6667, 0.5, 0.4942], ["Si", 0.8333, 0.8333, 0.4942], ["Si", 0.6667, 1.0, 0.4942], ["Si", 0.8333, 0.3333, 0.4942], ["Si", 0.0, 0.6667, 0.4942], ["Si", 0.0, 0.1667, 0.4942], ["C", 0.1667, 0.6667, 0.4803], ["C", 0.3333, 0.0, 0.4803], ["C", 0.1667, 0.1667, 0.4803], ["C", 0.3333, 0.5, 0.4803], ["C", 0.5, 0.8333, 0.4803], ["C", 0.5, 0.3333, 0.4803], ["C", 0.6667, 0.6667, 0.4803], ["C", 0.8333, 0.0, 0.4803], ["C", 0.6667, 0.1667, 0.4803], ["C", 0.8333, 0.5, 0.4803], ["C", 0.0, 0.8333, 0.4803], ["C", 0.0, 0.3333, 0.4803], ["Si", 0.1667, 0.6667, 0.4386], ["Si", 0.3333, 0.0, 0.4386], ["Si", 0.1667, 0.1667, 0.4386], ["Si", 0.3333, 0.5, 0.4386], ["Si", 0.5, 0.8333, 0.4386], ["Si", 0.5, 0.3333, 0.4386], ["Si", 0.6667, 0.6667, 0.4386], ["Si", 0.8333, 0.0, 0.4386], ["Si", 0.6667, 0.1667, 0.4386], ["Si", 0.8333, 0.5, 0.4386], ["Si", 0.0, 0.8333, 0.4386], ["Si", 0.0, 0.3333, 0.4386], ["C", 1.0, 0.5, 0.4248], ["C", 0.1667, 0.8333, 0.4248], ["C", 0.0, 0.0, 0.4248], ["C", 0.1667, 0.3333, 0.4248], ["C", 0.3333, 0.6667, 0.4248], ["C", 0.3333, 0.1667, 0.4248], ["C", 0.5, 0.5, 0.4248], ["C", 0.6667, 0.8333, 0.4248], ["C", 0.5, 1.0, 0.4248], ["C", 0.6667, 0.3333, 0.4248], ["C", 0.8333, 0.6667, 0.4248], ["C", 0.8333, 0.1667, 0.4248], ["Si", 1.0, 0.5, 0.383], ["Si", 0.1667, 0.8333, 0.383], ["Si", 0.0, 0.0, 0.383], ["Si", 0.1667, 0.3333, 0.383], ["Si", 0.3333, 0.6667, 0.383], ["Si", 0.3333, 0.1667, 0.383], ["Si", 0.5, 0.5, 0.383], ["Si", 0.6667, 0.8333, 0.383], ["Si", 0.5, 1.0, 0.383], ["Si", 0.6667, 0.3333, 0.383], ["Si", 0.8333, 0.6667, 0.383], ["Si", 0.8333, 0.1667, 0.383], ["C", 0.1667, 0.6667, 0.369], ["C", 0.3333, 0.0, 0.369], ["C", 0.1667, 0.1667, 0.369], ["C", 0.3333, 0.5, 0.369], ["C", 0.5, 0.8333, 0.369], ["C", 0.5, 0.3333, 0.369], ["C", 0.6667, 0.6667, 0.369], ["C", 0.8333, 0.0, 0.369], ["C", 0.6667, 0.1667, 0.369], ["C", 0.8333, 0.5, 0.369], ["C", 0.0, 0.8333, 0.369], ["C", 0.0, 0.3333, 0.369], ["H", 0.1667, 0.6667, 0.3454], ["H", 0.3333, 0.0, 0.3454], ["H", 0.1667, 0.1667, 0.3454], ["H", 0.3333, 0.5, 0.3454], ["H", 0.5, 0.8333, 0.3454], ["H", 0.5, 0.3333, 0.3454], ["H", 0.6667, 0.6667, 0.3454], ["H", 0.8333, 0.0, 0.3454], ["H", 0.6667, 0.1667, 0.3454], ["H", 0.8333, 0.5, 0.3454], ["H", 0.0, 0.8333, 0.3454], ["H", 0.0, 0.3333, 0.3454], ["Si", 0.9992, 0.4978, 0.0003], ["Si", 0.157, 0.8247, 0.999], ["Si", 0.9983, 0.9985, 0.9987], ["Si", 0.169, 0.3369, 0.0006], ["Si", 0.3324, 0.6672, 0.0002], ["Si", 0.3338, 0.165, 0.9983], ["Si", 0.5006, 0.499, 0.0026], ["Si", 0.6661, 0.8345, 0.0015], ["Si", 0.4976, 0.9985, 0.999], ["Si", 0.6653, 0.3304, 0.9987], ["Si", 0.8285, 0.665, 0.0004], ["Si", 0.834, 0.1635, 0.9992], ["C", 0.1647, 0.6633, 0.0139], ["C", 0.3276, 0.9947, 0.0127], ["C", 0.1667, 0.167, 0.0121], ["C", 0.3341, 0.5003, 0.0149], ["C", 0.4991, 0.8335, 0.0136], ["C", 0.5002, 0.3319, 0.0139], ["C", 0.666, 0.6671, 0.0146], ["C", 0.8331, 0.9998, 0.0141], ["C", 0.668, 0.1655, 0.0131], ["C", 0.8326, 0.4991, 0.0129], ["C", 0.9957, 0.8321, 0.0137], ["C", 0.9988, 0.3317, 0.0133], ["Si", 0.1664, 0.6662, 0.0556], ["Si", 0.3318, 0.9987, 0.0548], ["Si", 0.167, 0.1665, 0.0549], ["Si", 0.3333, 0.4998, 0.0561], ["Si", 0.4997, 0.8337, 0.0555], ["Si", 0.4999, 0.3325, 0.0555], ["Si", 0.6671, 0.667, 0.0562], ["Si", 0.8332, 0.0002, 0.0557], ["Si", 0.6671, 0.1664, 0.0551], ["Si", 0.8332, 0.4998, 0.0554], ["Si", 0.9993, 0.8334, 0.0554], ["Si", 0.9994, 0.333, 0.0556], ["C", 0.1667, 0.5, 0.0694], ["C", 0.3333, 0.8333, 0.0694], ["C", 0.1667, 1.0, 0.0694], ["C", 0.3333, 0.3333, 0.0694], ["C", 0.5, 0.6667, 0.0694], ["C", 0.5, 0.1667, 0.0694], ["C", 0.6667, 0.5, 0.0694], ["C", 0.8333, 0.8333, 0.0694], ["C", 0.6667, 1.0, 0.0694], ["C", 0.8333, 0.3333, 0.0694], ["C", 0.0, 0.6667, 0.0694], ["C", 0.0, 0.1667, 0.0694], ["Si", 0.1667, 0.5, 0.1113], ["Si", 0.3333, 0.8333, 0.1113], ["Si", 0.1667, 1.0, 0.1113], ["Si", 0.3333, 0.3333, 0.1113], ["Si", 0.5, 0.6667, 0.1113], ["Si", 0.5, 0.1667, 0.1113], ["Si", 0.6667, 0.5, 0.1113], ["Si", 0.8333, 0.8333, 0.1113], ["Si", 0.6667, 1.0, 0.1113], ["Si", 0.8333, 0.3333, 0.1113], ["Si", 0.0, 0.6667, 0.1113], ["Si", 0.0, 0.1667, 0.1113], ["C", 0.1667, 0.6667, 0.1252], ["C", 0.3333, 0.0, 0.1252], ["C", 0.1667, 0.1667, 0.1252], ["C", 0.3333, 0.5, 0.1252], ["C", 0.5, 0.8333, 0.1252], ["C", 0.5, 0.3333, 0.1252], ["C", 0.6667, 0.6667, 0.1252], ["C", 0.8333, 0.0, 0.1252], ["C", 0.6667, 0.1667, 0.1252], ["C", 0.8333, 0.5, 0.1252], ["C", 0.0, 0.8333, 0.1252], ["C", 0.0, 0.3333, 0.1252], ["Si", 0.1667, 0.6667, 0.1669], ["Si", 0.3333, 0.0, 0.1669], ["Si", 0.1667, 0.1667, 0.1669], ["Si", 0.3333, 0.5, 0.1669], ["Si", 0.5, 0.8333, 0.1669], ["Si", 0.5, 0.3333, 0.1669], ["Si", 0.6667, 0.6667, 0.1669], ["Si", 0.8333, 0.0, 0.1669], ["Si", 0.6667, 0.1667, 0.1669], ["Si", 0.8333, 0.5, 0.1669], ["Si", 0.0, 0.8333, 0.1669], ["Si", 0.0, 0.3333, 0.1669], ["C", 1.0, 0.5, 0.1807], ["C", 0.1667, 0.8333, 0.1807], ["C", 0.0, 0.0, 0.1807], ["C", 0.1667, 0.3333, 0.1807], ["C", 0.3333, 0.6667, 0.1807], ["C", 0.3333, 0.1667, 0.1807], ["C", 0.5, 0.5, 0.1807], ["C", 0.6667, 0.8333, 0.1807], ["C", 0.5, 1.0, 0.1807], ["C", 0.6667, 0.3333, 0.1807], ["C", 0.8333, 0.6667, 0.1807], ["C", 0.8333, 0.1667, 0.1807], ["Si", 1.0, 0.5, 0.2225], ["Si", 0.1667, 0.8333, 0.2225], ["Si", 0.0, 0.0, 0.2225], ["Si", 0.1667, 0.3333, 0.2225], ["Si", 0.3333, 0.6667, 0.2225], ["Si", 0.3333, 0.1667, 0.2225], ["Si", 0.5, 0.5, 0.2225], ["Si", 0.6667, 0.8333, 0.2225], ["Si", 0.5, 1.0, 0.2225], ["Si", 0.6667, 0.3333, 0.2225], ["Si", 0.8333, 0.6667, 0.2225], ["Si", 0.8333, 0.1667, 0.2225], ["C", 0.1667, 0.6667, 0.2365], ["C", 0.3333, 0.0, 0.2365], ["C", 0.1667, 0.1667, 0.2365], ["C", 0.3333, 0.5, 0.2365], ["C", 0.5, 0.8333, 0.2365], ["C", 0.5, 0.3333, 0.2365], ["C", 0.6667, 0.6667, 0.2365], ["C", 0.8333, 0.0, 0.2365], ["C", 0.6667, 0.1667, 0.2365], ["C", 0.8333, 0.5, 0.2365], ["C", 0.0, 0.8333, 0.2365], ["C", 0.0, 0.3333, 0.2365], ["H", 0.1667, 0.6667, 0.2601], ["H", 0.3333, 0.0, 0.2601], ["H", 0.1667, 0.1667, 0.2601], ["H", 0.3333, 0.5, 0.2601], ["H", 0.5, 0.8333, 0.2601], ["H", 0.5, 0.3333, 0.2601], ["H", 0.6667, 0.6667, 0.2601], ["H", 0.8333, 0.0, 0.2601], ["H", 0.6667, 0.1667, 0.2601], ["H", 0.8333, 0.5, 0.2601], ["H", 0.0, 0.8333, 0.2601], ["H", 0.0, 0.3333, 0.2601], ["O", 0.7011, 0.2253, 0.8615], ["Ge", 0.5333, 0.9352, 0.7821], ["O", 0.6559, 0.6564, 0.8098], ["O", 0.4805, 0.611, 0.9204], ["O", 0.8899, 0.5115, 0.7999], ["Al", 0.3678, 0.9421, 0.8949], ["O", 0.7825, 0.8066, 0.9195], ["Al", 0.967, 0.6411, 0.9473], ["O", 0.2468, 0.9739, 0.6942], ["O", 0.6275, 0.7292, 0.8698], ["Al", 0.8638, 0.3595, 0.6633], ["O", 0.7961, 0.2273, 0.8066], ["O", 0.9864, 0.4865, 0.9619], ["O", 0.1425, 0.1686, 0.688], ["Al", 0.6335, 0.791, 0.8287], ["Al", 0.2821, 0.1311, 0.6748], ["Al", 0.0545, 0.6051, 0.8263], ["O", 0.9846, 0.9939, 0.9631], ["O", 0.0087, 0.3444, 0.6848], ["Al", 0.9844, 0.1552, 0.7535], ["O", 0.5798, 0.5186, 0.7671], ["O", 0.3075, 0.523, 0.8723], ["Ge", 0.7379, 0.9055, 0.7164], ["Ge", 0.7422, 0.7016, 0.7735], ["O", 0.6081, 0.3612, 0.828], ["O", 0.1479, 0.33, 0.6407], ["Al", 0.8534, 0.1078, 0.8213], ["Ge", 0.5201, 0.3733, 0.7412], ["Al", 0.348, 0.5188, 0.949], ["O", 0.6805, 0.8619, 0.6418], ["Ge", 0.6668, 0.0172, 0.6667], ["O", 0.3544, 0.1711, 0.9628], ["Ge", 0.5405, 0.2161, 0.8741], ["O", 0.4522, 0.2891, 0.6783], ["Al", 0.2213, 0.3182, 0.7125], ["O", 0.3154, 0.6447, 0.6415], ["O", 0.6055, 0.2856, 0.7249], ["O", 0.6919, 0.3324, 0.644], ["O", 0.0098, 0.4895, 0.6409], ["O", 0.8363, 0.7092, 0.6429], ["O", 0.7043, 0.1892, 0.6887], ["O", 0.8245, 0.6079, 0.7464], ["O", 0.014, 0.7644, 0.7066], ["O", 0.8433, 0.1822, 0.6413], ["O", 0.444, 0.7218, 0.8319], ["O", 0.165, 0.7555, 0.8023], ["Ge", 0.9091, 0.5177, 0.7618], ["Ge", 0.0508, 0.7794, 0.8859], ["Al", 0.9972, 0.3337, 0.9431], ["O", 0.6337, 0.3901, 0.891], ["O", 0.4269, 0.9897, 0.8048], ["O", 0.248, 0.9278, 0.7533], ["Ge", 0.8057, 0.8774, 0.8816], ["O", 0.8211, 0.4756, 0.6885], ["Al", 0.7053, 0.1859, 0.7313], ["O", 0.4673, 0.2685, 0.7774], ["O", 0.1136, 0.7822, 0.9646], ["O", 0.9371, 0.6148, 0.9077], ["O", 0.7975, 0.9464, 0.8453], ["O", 0.5861, 0.8986, 0.6985], ["O", 0.3333, 0.6589, 0.9645], ["O", 0.6557, 0.318, 0.9629], ["Al", 0.1845, 0.5052, 0.6634], ["Al", 0.6512, 0.6727, 0.9437], ["O", 0.1531, 0.6137, 0.6924], ["O", 0.2131, 0.0314, 0.8043], ["Al", 0.815, 0.6299, 0.705], ["O", 0.1947, 0.8757, 0.9088], ["O", 0.9008, 0.4885, 0.8525], ["O", 0.1352, 0.7642, 0.8534], ["O", 0.862, 0.163, 0.9618], ["Al", 0.5033, 0.1636, 0.9479], ["O", 0.8485, 0.0444, 0.9037], ["Ge", 0.4547, 0.6801, 0.8858], ["O", 0.1566, 0.8103, 0.6432], ["Ge", 0.7656, 0.3445, 0.8275], ["O", 0.812, 0.0851, 0.7365], ["O", 0.6076, 0.5161, 0.7063], ["O", 0.3647, 0.4214, 0.8177], ["Ge", 0.3095, 0.5352, 0.8324], ["O", 0.4016, 0.7728, 0.7671], ["O", 0.0936, 0.3015, 0.9143], ["Al", 0.4721, 0.4695, 0.6779], ["O", 0.9867, 0.014, 0.641], ["O", 0.1429, 0.5063, 0.8217], ["O", 0.8718, 0.3629, 0.7406], ["O", 0.7933, 0.7899, 0.6963], ["O", 0.0599, 0.0327, 0.7465], ["O", 0.8097, 0.6478, 0.9627], ["Al", 0.3732, 0.0801, 0.778], ["O", 0.6803, 0.8351, 0.9647], ["Al", 0.2608, 0.9173, 0.8266], ["Al", 0.0516, 0.4586, 0.7189], ["O", 0.4408, 0.8307, 0.8934], ["O", 0.3107, 0.4683, 0.6889], ["O", 0.5019, 0.0117, 0.9635], ["O", 0.1767, 0.3718, 0.9642], ["O", 0.0928, 0.5988, 0.7499], ["O", 0.1008, 0.33, 0.7374], ["O", 0.3796, 0.0442, 0.8604], ["O", 0.527, 0.0074, 0.6435], ["Al", 0.8331, 0.8593, 0.6591], ["O", 0.2844, 0.1215, 0.6381], ["O", 0.9552, 0.8572, 0.872], ["O", 0.9681, 0.2252, 0.8514], ["O", 0.5047, 0.5196, 0.9658], ["O", 0.918, 0.8099, 0.7875], ["O", 0.5138, 0.5208, 0.6421], ["Al", 0.0083, 0.1776, 0.6634], ["O", 0.9765, 0.1114, 0.7921], ["O", 0.5667, 0.0752, 0.7572], ["O", 0.4894, 0.1177, 0.9098], ["O", 0.6728, 0.9392, 0.8024], ["O", 0.6985, 0.8056, 0.7498], ["O", 0.881, 0.3302, 0.909], ["Al", 0.8393, 0.9785, 0.9429], ["Al", 0.5219, 0.4323, 0.804], ["Al", 0.1303, 0.9342, 0.7256], ["O", 0.843, 0.029, 0.6819], ["Al", 0.818, 0.4307, 0.8883], ["O", 0.3404, 0.2887, 0.7316], ["Al", 0.2332, 0.7597, 0.7671], ["Al", 0.0472, 0.9899, 0.787], ["Ge", 0.9553, 0.2306, 0.8884], ["Al", 0.6312, 0.3242, 0.6848], ["Al", 0.1498, 0.7764, 0.6805]]}, "definitions": "The barrier for holes is the channel's valence edge less the insulator's, and that for electrons is the insulator's conduction edge less the channel's. By our own rule, the glass's valence edge passes over one filled level for every 20 anions, which in oxides usually puts it 0.2 to 0.7 eV under the highest, and with nitrogen can put it further. Its conduction edge passes over up to as many empty levels that are spread over fewer than ten atoms.", "run_times": ["r²SCAN and HSE06 on the channel's crystal (8 atoms): 8 s on 16 vCPUs (Intel Xeon).", "melt, quench and vibrations of the glass with PET-MAD, 6 runs (122 atoms): 4,022 to 5,899 s each on 4 vCPUs (AMD EPYC).", "r²SCAN relaxation of the glass in the DFT code, 5 runs (122 atoms): 102 to 635 s each on 16 vCPUs (AMD EPYC, Intel Xeon).", "levels of the glass in the DFT code, once with HSE06 and twice with dielectric-dependent PBE0, 5 runs (122 atoms): 272 to 422 s each on 16 vCPUs (AMD EPYC).", "r²SCAN relaxation of the glass in the DFT code, with no result: 557 s on 16 vCPUs (Intel Xeon).", "melt and quench of the insulator on the channel with PET-MAD, 10 runs (294 atoms): 776 to 1,284 s each on 16 vCPUs (AMD EPYC, Intel Xeon).", "r²SCAN relaxation of the stack in the DFT code, 10 runs (390 atoms): 145 to 446 s each on 16 vCPUs (AMD EPYC, Intel Xeon)."]}